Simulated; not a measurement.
{"material": "amorphous SiO₂/largely crystalline HfO₂ with an oxide layer of 75% Ti and 25% W", "family": "dipole layers between amorphous silica and largely crystalline hafnia", "design": {"dopant": "W", "codopant": "Ti", "share": 75}, "added_cations_1e14_per_cm2": {"Ti": 5.44, "W": 1.81}, "method": "Learned potentials made this structure. NEP89 quenched the two films, and PET-MAD relaxed them, and then, with every mass set to 25 u, melted the middle of the stack at 5000 K, held it at 3200 K for 4.5 ps, cooled it to 1400 K in 9 ps and then to 100 K, and relaxed it. r²SCAN at 500 eV (PAW, Γ point, dipole correction) then relaxed it for up to 12 steps, towards 0.12 eV/Å. Atoms tagged 0 stayed where the potentials put them, and those tagged 2 moved as one body. The undoped stacks' and crystalline oxides' values were calculated beforehand in the DFT code, with the same PAW files. A threshold shift is the vacuum step of a blank, which is the same stack with a layer of HfO₂, less this stack's.", "check_against_measurements": "This method missed its check: for six elements, differences between mean shifts were 0.32 V off, where 0.25 was allowed and predicting no change gives 0.44. That supports a large change's direction, and not its size. The other quantities are unchecked. Measured with Ti alone, in other stacks: about +0.25 V for 1 nm of its oxide (Maeng et al., Applied Physics Letters 96, 082905, 2010). No measured shift was compared for W.", "limits": "There is no silicon channel, gate metal or fixed charge, and the layer was put at the interface by hand. The potentials have no explicit long-range electrostatics. PET-MAD's energies favour large dipoles more than r²SCAN's do, so it probably exaggerates differences between layers. The slab's free faces can set its gap. The melt's height is fixed by an assumed volume for each oxide, which the added thickness mostly repeats.", "note": "This is one small glass. Its step scatters from glass to glass by 0.6 to 1.2 V, depending on the layer, so only the mean of many is a prediction. A state's shares are as the DFT code divides it among the atoms, and another division would give other shares.", "zero_of_the_shifts": "The blank only adds HfO₂ to HfO₂, which should shift nothing, yet its vacuum step lies 0.26 ± 0.05 V from that of the stack with no layer, for an unknown cause. So the zero of these shifts is unsure by about that much, and those from the blank were mostly more negative than the measured ones. This layer's mean shift is negative from the blank and positive from the stack with no layer, so the calculation doesn't show which way it moves a threshold.", "threshold_shift_of_all_cells_V": {"mean": -0.244, "standard_error": 0.078, "cells": 125, "mean_from_the_stack_with_no_layer": 0.011}, "r2SCAN": {"vacuum_step_hafnia_less_silica_eV": -1.416, "slab_gap_eV": 2.837, "highest_filled_state_shares": {"O": 0.95, "Si": 0.0, "Hf": 0.04, "Ti": 0.01, "W": 0.01}, "lowest_empty_state_shares": {"O": 0.31, "Si": 0.0, "Hf": 0.03, "Ti": 0.24, "W": 0.42}, "threshold_shift_V": 0.15, "largest_force_left_eV_per_angstrom": 0.094, "dopants": {"Ti": {"effective_coordination_number": 4.66, "oxygen_bond_angstrom": 1.883, "share_of_its_oxygens_on_Si": 0.24, "share_of_its_oxygens_on_Hf": 0.48}, "W": {"effective_coordination_number": 4.31, "oxygen_bond_angstrom": 1.828, "share_of_its_oxygens_on_Si": 0.0, "share_of_its_oxygens_on_Hf": 0.5}}, "Si_O_Si_bridges": 43, "oxygens_on_one_Si": 10, "O_O_bonds": 0}, "structure_from_the_learned_potentials": {"cell_angstrom": [10.5, 10.5, 29.0], "elements": "O O Si O O O O O O Si Si O Si Si Si O O O Si O O O Si O O O Si Si O O Si O O O Si O Si O O Si O O O O O Si O Si O Si Si O O Si Si Si O O O O O Si O O O O Si Si O O O O Hf O O Hf Hf O O Hf O O O Hf O O O O O O O O O Hf O O O Hf Hf O O Hf O Hf O O Hf O Hf O Hf O O O Hf O Hf Hf O O O O O Hf Hf O Hf Hf Hf Hf O O O O O O Hf O O O O Hf O O O O O O O Ti O O Ti O W O O Ti O O W O Ti O Ti Ti O O O O", "tags": "01111011100000101111101111100001011011100010001001100011011011101101010121122121111122211211222211222111122221212111122222112112111111221122222211111111111111111111111111", "positions_angstrom": [[4.499, 5.243, 7.846], [1.912, 2.595, 9.64], [7.561, 5.442, 9.675], [7.894, 7.325, 17.966], [2.808, 8.728, 11.842], [5.368, 9.921, 7.676], [5.266, 8.658, 11.142], [9.905, 0.389, 10.688], [8.559, 5.839, 10.865], [0.792, 3.009, 8.497], [7.914, 2.068, 6.222], [8.447, 5.785, 8.356], [2.76, 0.124, 5.482], [0.438, 2.083, 5.712], [8.799, 6.982, 11.983], [2.792, 8.955, 5.068], [0.572, 1.391, 14.858], [9.651, 8.255, 11.384], [4.283, 3.598, 15.493], [7.321, 7.542, 12.394], [1.084, 9.748, 13.426], [0.823, 3.657, 5.327], [3.78, 8.45, 10.591], [6.187, 1.322, 9.634], [7.56, 9.809, 11.115], [8.165, 2.222, 11.28], [1.925, 2.3, 11.266], [3.788, 9.513, 7.87], [1.086, 4.467, 7.778], [6.609, 2.054, 5.217], [2.963, 7.455, 5.899], [3.673, 6.985, 9.912], [4.731, 3.863, 5.592], [7.082, 3.89, 9.683], [4.632, 5.796, 9.363], [4.02, 1.155, 5.063], [4.369, 3.942, 11.64], [9.557, 6.339, 13.245], [6.239, 9.677, 13.418], [8.201, 5.135, 6.899], [9.337, 1.757, 5.469], [6.716, 5.608, 6.33], [0.368, 2.542, 11.745], [8.079, 3.522, 6.926], [2.84, 0.066, 7.101], [6.01, 0.874, 8.092], [6.167, 6.277, 9.645], [5.057, 2.26, 5.75], [9.622, 5.495, 6.128], [9.679, 2.017, 10.749], [6.745, 2.556, 10.545], [3.342, 8.028, 7.376], [1.396, 0.926, 5.022], [5.08, 5.308, 6.317], [2.523, 10.059, 12.733], [5.852, 5.042, 13.781], [7.493, 1.018, 7.413], [2.383, 0.806, 11.69], [4.799, 5.219, 12.555], [1.676, 6.366, 5.916], [4.191, 4.469, 10.144], [6.552, 8.918, 12.02], [9.889, 2.819, 9.34], [4.261, 6.503, 5.519], [3.478, 9.556, 9.448], [3.279, 4.817, 15.161], [0.707, 5.04, 6.266], [9.116, 9.781, 11.566], [0.707, 1.94, 7.294], [2.945, 3.291, 12.05], [5.08, 1.998, 7.363], [5.581, 2.849, 11.632], [9.046, 4.719, 22.439], [5.47, 10.169, 20.245], [3.537, 10.327, 13.957], [3.794, 2.132, 23.545], [7.294, 2.133, 23.547], [0.799, 2.695, 19.257], [5.543, 6.081, 23.92], [3.932, 6.227, 16.381], [2.113, 0.183, 20.235], [5.004, 4.174, 16.86], [8.332, 5.538, 15.819], [9.091, 8.892, 18.636], [0.29, 8.855, 22.163], [9.047, 3.276, 23.969], [3.794, 8.854, 22.16], [3.355, 8.302, 18.288], [5.487, 3.579, 14.413], [3.798, 6.133, 21.961], [7.399, 4.745, 18.511], [1.967, 7.508, 20.369], [7.288, 8.853, 22.162], [9.039, 9.967, 22.446], [7.292, 6.134, 21.961], [9.04, 0.833, 23.919], [2.056, 4.949, 20.306], [0.349, 6.43, 19.911], [5.542, 9.971, 22.449], [7.299, 3.604, 22.153], [2.043, 3.274, 23.963], [0.245, 0.89, 19.842], [5.537, 7.019, 17.31], [5.358, 8.976, 18.299], [9.078, 5.025, 20.378], [0.294, 6.135, 21.96], [5.547, 4.721, 22.438], [5.543, 0.836, 23.926], [0.291, 7.378, 23.549], [9.013, 10.16, 20.298], [3.793, 7.379, 23.549], [9.534, 2.599, 17.102], [9.038, 8.522, 23.974], [5.471, 5.035, 20.195], [9.187, 3.736, 18.8], [4.478, 0.345, 17.981], [7.286, 6.343, 19.805], [0.292, 2.131, 23.543], [2.042, 6.079, 23.916], [3.796, 3.603, 22.151], [2.042, 0.832, 23.916], [0.29, 0.884, 21.96], [0.254, 5.024, 18.4], [5.621, 3.651, 18.702], [7.289, 7.378, 23.55], [7.311, 9.913, 18.354], [4.133, 0.346, 15.786], [2.042, 9.966, 22.444], [7.247, 0.934, 19.756], [3.629, 6.668, 19.859], [5.496, 9.288, 16.139], [7.829, 8.247, 15.374], [8.917, 2.129, 19.944], [5.683, 2.198, 20.099], [3.8, 0.884, 21.962], [2.042, 8.522, 23.972], [3.917, 1.052, 19.802], [0.442, 7.732, 18.221], [7.29, 0.884, 21.963], [0.294, 3.604, 22.149], [5.539, 8.525, 23.978], [2.046, 4.718, 22.438], [9.043, 6.081, 23.918], [5.545, 3.278, 23.964], [2.354, 10.256, 16.653], [6.202, 1.133, 15.503], [0.182, 8.921, 15.874], [3.164, 5.576, 18.15], [1.512, 3.343, 16.772], [7.768, 1.899, 16.122], [8.682, 2.988, 14.886], [5.679, 6.2, 14.941], [1.984, 3.978, 18.677], [5.576, 7.563, 19.836], [1.576, 8.695, 17.064], [0.131, 10.204, 18.239], [7.107, 2.235, 17.943], [7.154, 6.866, 16.259], [9.075, 7.532, 20.121], [8.581, 0.317, 15.715], [0.194, 2.942, 15.662], [3.538, 2.906, 18.923], [8.905, 4.929, 14.246], [3.594, 2.196, 15.663], [10.28, 10.186, 14.532], [6.943, 9.832, 15.057], [0.278, 4.347, 14.572], [9.048, 10.109, 13.187], [7.364, 4.88, 13.268], [2.408, 7.52, 15.98]]}, "structure_after_r2SCAN": {"cell_angstrom": [10.5, 10.5, 29.0], "elements": "O O Si O O O O O O Si Si O Si Si Si O O O Si O O O Si O O O Si Si O O Si O O O Si O Si O O Si O O O O O Si O Si O Si Si O O Si Si Si O O O O O Si O O O O Si Si O O O O Hf O O Hf Hf O O Hf O O O Hf O O O O O O O O O Hf O O O Hf Hf O O Hf O Hf O O Hf O Hf O Hf O O O Hf O Hf Hf O O O O O Hf Hf O Hf Hf Hf Hf O O O O O O Hf O O O O Hf O O O O O O O Ti O O Ti O W O O Ti O O W O Ti O Ti Ti O O O O", "tags": "01111011100000101111101111100001011011100010001001100011011011101101010121122121111122211211222211222111122221212111122222112112111111221122222211111111111111111111111111", "positions_angstrom": [[4.499, 5.243, 7.846], [1.896, 2.578, 9.646], [7.54, 5.449, 9.666], [7.721, 7.246, 18.038], [2.72, 8.711, 11.833], [5.368, 9.921, 7.676], [5.19, 8.645, 11.181], [9.834, 0.382, 10.694], [8.51, 5.842, 10.884], [0.792, 3.009, 8.497], [7.914, 2.068, 6.222], [8.447, 5.785, 8.356], [2.76, 0.124, 5.482], [0.438, 2.083, 5.712], [8.724, 6.979, 12.013], [2.792, 8.955, 5.068], [0.445, 1.332, 14.927], [9.571, 8.262, 11.432], [4.129, 3.563, 15.533], [7.246, 7.533, 12.421], [0.975, 9.692, 13.457], [0.823, 3.657, 5.327], [3.719, 8.445, 10.594], [6.172, 1.33, 9.632], [7.476, 9.807, 11.151], [8.136, 2.246, 11.274], [1.88, 2.279, 11.272], [3.788, 9.513, 7.87], [1.086, 4.467, 7.778], [6.609, 2.054, 5.217], [2.963, 7.455, 5.899], [3.638, 6.98, 9.907], [4.731, 3.863, 5.592], [7.055, 3.899, 9.666], [4.611, 5.798, 9.364], [4.02, 1.155, 5.063], [4.327, 3.928, 11.638], [9.451, 6.323, 13.29], [6.142, 9.647, 13.46], [8.201, 5.135, 6.899], [9.337, 1.757, 5.469], [6.716, 5.608, 6.33], [0.326, 2.54, 11.738], [8.079, 3.522, 6.926], [2.84, 0.066, 7.101], [6.01, 0.874, 8.092], [6.146, 6.288, 9.642], [5.057, 2.26, 5.75], [9.622, 5.495, 6.128], [9.643, 2.016, 10.736], [6.718, 2.572, 10.539], [3.342, 8.028, 7.376], [1.396, 0.926, 5.022], [5.08, 5.308, 6.317], [2.412, 10.021, 12.75], [5.735, 4.997, 13.835], [7.493, 1.018, 7.413], [2.289, 0.779, 11.723], [4.714, 5.189, 12.59], [1.676, 6.366, 5.916], [4.17, 4.474, 10.149], [6.474, 8.908, 12.056], [9.88, 2.811, 9.327], [4.261, 6.503, 5.519], [3.458, 9.557, 9.447], [3.134, 4.788, 15.207], [0.707, 5.04, 6.266], [9.037, 9.793, 11.587], [0.707, 1.94, 7.294], [2.916, 3.255, 12.041], [5.08, 1.998, 7.363], [5.557, 2.857, 11.629], [8.837, 4.672, 22.493], [5.258, 10.12, 20.289], [3.404, 10.281, 13.993], [3.586, 2.086, 23.598], [7.086, 2.086, 23.6], [0.594, 2.645, 19.314], [5.335, 6.035, 23.973], [3.756, 6.196, 16.436], [1.906, 0.134, 20.297], [4.837, 4.116, 16.914], [8.219, 5.497, 15.867], [8.893, 8.838, 18.691], [0.082, 8.809, 22.217], [8.838, 3.23, 24.022], [3.585, 8.808, 22.214], [3.156, 8.213, 18.294], [5.351, 3.54, 14.469], [3.59, 6.086, 22.014], [7.209, 4.675, 18.576], [1.773, 7.453, 20.413], [7.08, 8.807, 22.215], [8.83, 9.921, 22.5], [7.084, 6.088, 22.014], [8.831, 0.786, 23.972], [1.863, 4.899, 20.357], [0.147, 6.391, 19.964], [5.333, 9.924, 22.503], [7.09, 3.558, 22.206], [1.835, 3.228, 24.016], [0.041, 0.838, 19.892], [5.373, 6.961, 17.36], [5.154, 8.923, 18.347], [8.882, 4.976, 20.43], [0.086, 6.089, 22.013], [5.338, 4.674, 22.491], [5.334, 0.79, 23.979], [0.082, 7.331, 23.603], [8.808, 10.108, 20.346], [3.584, 7.332, 23.603], [9.35, 2.572, 17.145], [8.83, 8.476, 24.027], [5.268, 4.984, 20.242], [9.011, 3.678, 18.865], [4.242, 0.28, 18.034], [7.087, 6.285, 19.854], [0.084, 2.085, 23.596], [1.833, 6.032, 23.969], [3.588, 3.556, 22.204], [1.834, 0.786, 23.97], [0.082, 0.838, 22.013], [0.065, 4.977, 18.462], [5.436, 3.585, 18.758], [7.08, 7.332, 23.604], [7.104, 9.843, 18.397], [3.926, 0.307, 15.842], [1.833, 9.92, 22.498], [7.046, 0.874, 19.799], [3.429, 6.599, 19.911], [5.272, 9.236, 16.175], [7.644, 8.21, 15.471], [8.711, 2.074, 19.996], [5.487, 2.141, 20.156], [3.592, 0.838, 22.015], [1.834, 8.475, 24.025], [3.708, 1.002, 19.853], [0.242, 7.683, 18.268], [7.081, 0.838, 22.016], [0.086, 3.558, 22.202], [5.331, 8.479, 24.032], [1.838, 4.672, 22.491], [8.834, 6.034, 23.971], [5.336, 3.232, 24.018], [2.141, 10.182, 16.676], [6.008, 1.083, 15.566], [-0.026, 8.85, 15.906], [2.978, 5.515, 18.19], [1.336, 3.3, 16.83], [7.578, 1.86, 16.154], [8.529, 2.94, 14.928], [5.553, 6.143, 15.0], [1.792, 3.93, 18.723], [5.38, 7.511, 19.871], [1.38, 8.614, 17.085], [-0.087, 10.163, 18.287], [6.91, 2.152, 17.989], [7.004, 6.796, 16.326], [8.874, 7.491, 20.188], [8.386, 0.274, 15.742], [0.023, 2.886, 15.715], [3.338, 2.849, 18.99], [8.788, 4.913, 14.279], [3.424, 2.163, 15.686], [10.163, 10.136, 14.556], [6.75, 9.791, 15.136], [0.131, 4.274, 14.603], [8.958, 10.15, 13.197], [7.249, 4.841, 13.318], [2.196, 7.448, 15.991]]}, "run_times": ["melt and quench of 2 cells with the learned potential PET-MAD, 64 runs (170 atoms): 3,708 to 6,446 s each on 4 vCPUs (AMD EPYC).", "r²SCAN relaxation, 128 runs (170 atoms): 111 to 1,023 s each on 16 vCPUs (AMD EPYC, Intel Xeon).", "HSE06 single point, 4 runs (170 atoms): 633 to 946 s each on 16 vCPUs (AMD EPYC, Intel Xeon)."]}